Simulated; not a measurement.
{"formula": "AuInTe2", "space_group": "Pbcn", "property": "orbital make-up of the electronic states", "method": {"name": "r²SCAN+rVV10, with Löwdin's projections of the states", "program": "our DFT code", "known_error": "In our tests on 61 crystals, our DFT code and VASP agreed within 0.05 eV on a centre and 1 point on a share nine times in ten, but another choice of orbitals often changes a share by 10 to 60% of itself, and typically moves a centre by 0.1 eV, or by 0.3 for an early metal's d and 0.7 for a metal's p."}, "notes": ["Our DFT code projects the states on free atoms' orbitals, made orthogonal by Löwdin's method, and our own script averages over energy, so counts and shares are approximate.", "A shell's centre is the mean energy of the middle 80% of its filled states, over all its element's atoms, and its marks are the means around their 10% and 90% points. Its count includes its share of the bonds, so a formally empty shell has one too.", "Energies are from the valence-band top, and states are counted down to −12 eV, or −17 for In 5s, In 5p, Te 5s and Te 5p. A shell may have gaps between its marks, so its centre is a mean and needn't be a level. Weight in a distant band can pull a mark far out, and the centre too.", "The shares of the highest filled and the lowest empty state are means over any states that are degenerate with them. Those within 0.3 eV can differ, since a flatter band nearby can outweigh that state.", "The rest of the states lies in shells that aren't named, such as most elements' outer s, or in no orbital, as between the atoms. Most metals' empty p shells aren't projected on, so their neighbours' counts and shares take in part of that weight.", "These states are calculated without spin–orbit coupling, which would split Au 5d, In 5p and Te 5p.", "The remaining notes are on the crystal's structure and ground state.", "The gap in r²SCAN+rVV10 is typically 20 to 30% too narrow, by our tests.", "With spin–orbit coupling a gap in r²SCAN+rVV10 is usually too narrow, so it needn't be nearer the real one than the gap without."], "structure": {"cell": {"a": 6.305, "b": 12.98, "c": 6.225}, "sites": [["Au", "4c", 0, 0.0929, 0.25], ["In", "4c", 0, 0.7497, 0.25], ["Te", "8d", 0.2114, 0.3855, 0.041]], "relaxed_in": "r²SCAN+rVV10", "starting_structure": "a calculated one from the Open Quantum Materials Database"}, "values": {"filled_shells": {"Au 5d": {"electrons_per_atom": 9.8, "centre_eV": -3.04, "lower_mark_eV": -4.4, "upper_mark_eV": -1.7}, "In 5s": {"electrons_per_atom": 1.2, "centre_eV": -5.42, "lower_mark_eV": -10.3, "upper_mark_eV": -2.5}, "In 5p": {"electrons_per_atom": 1.8, "centre_eV": null, "lower_mark_eV": null, "upper_mark_eV": -0.9}, "Te 5s": {"electrons_per_atom": 1.8, "centre_eV": -10.77, "lower_mark_eV": -11.6, "upper_mark_eV": -6.2}, "Te 5p": {"electrons_per_atom": 4.3, "centre_eV": -2.34, "lower_mark_eV": -5.1, "upper_mark_eV": -0.6}}, "shares_within_0.3_eV_of_the_valence_band_top_percent": {"Te 5p": 75, "Au 5d": 11, "In 5p": 4, "Te 5s": 2, "In 5s": 1, "the rest": 7}, "shares_within_0.3_eV_of_the_conduction_band_bottom_percent": {"Te 5p": 41, "In 5s": 36, "Te 5s": 5, "In 5p": 4, "Au 5d": 3, "the rest": 11}, "shares_of_the_highest_filled_state_percent": {"Te 5p": 81, "Au 5d": 12, "In 5p": 4, "Te 5s": 2, "the rest": 2}, "shares_of_the_lowest_empty_state_percent": {"In 5s": 41, "Te 5p": 39, "Te 5s": 5, "Au 5d": 4, "the rest": 11}}, "ground_state": {"method": "r²SCAN+rVV10", "program": "our DFT code", "energy_above_hull_meV_per_atom": 9, "magnetic_order": "none"}, "notes_on_the_results": {"notes": ["Part of In 5p lies far down, among the s bands, which pull its lower mark down to −11.0 eV, and can pull its centre too, which comes out at −4.06 eV, so neither is given as a value."]}, "run_times": {"this_property": ["Our DFT code, r²SCAN+rVV10 single point with density of states (16 atoms, 48 k-points, 405-point k-mesh for the density of states): 40 s on 16 vCPUs (AMD EPYC)."]}}